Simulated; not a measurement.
{"formula": "RaCoCm2S5", "space_group": "I4/mcm", "property": "refractive index and optical absorption", "method": {"name": "r²SCAN by independent particles, moved to HSE06's gap, without excitons, local fields, phonons or spin–orbit coupling", "program": "dft", "known_error": "We have no test on magnets, and in our tests on 54 other crystals with direct gaps over 1.2 eV, it missed the refractive index measured below the gap by 3% on average."}, "notes": ["HSE06 can open a false gap in a magnetic chalcogenide, pnictide or intermetallic compound of V, Cr, Fe, Co or Ni that is really a metal, or make a real gap far too wide: in one of our tests three times the measured one.", "The onsets share the error of HSE06's gap. We have no test on such magnets, and in our tests on four magnetic dioxides of actinides HSE06 missed the measured gap by 0.3 eV on average.", "The remaining notes are on the crystal's structure and ground state.", "Nearly all the compounds of Cm and Ra from which the hull is built are copies of like elements' compounds, so a missing competing phase is likelier than usual.", "r²SCAN can choose the wrong magnetic order, or give one to a crystal that really has none."], "caution": "Some of these results are doubtful; see the notes after them.", "structure": {"cell": {"a": 7.821, "c": 13.601}, "sites": [["Ra", "4a", 0, 0, 0.25], ["Co", "4b", 0, 0.5, 0.25], ["Cm", "8h", 0.1632, 0.6632, 0], ["S", "4c", 0, 0, 0], ["S", "16l", 0.1449, 0.6449, 0.3675]], "relaxed_in": "r²SCAN", "starting_structure": "a guess, made by putting other elements into another crystal's structure, with its cell estimated from like compounds, by learned potentials and a fit to DFT's volumes"}, "values": {"refractive_index_at_long_wavelengths": 2.57, "electronic_permittivity": 6.61, "refractive_index_at_589_nm": 2.84, "refractive_index_at_589_nm_by_polarisation": {"across c": 2.77, "along c": 2.98}, "birefringence_at_long_wavelengths": 0.052, "birefringence_at_589_nm": 0.216, "abbe_number": null, "onset_of_direct_absorption_at_1_per_μm_eV": 2.27, "onset_above_band_gap_eV": 0.33, "onset_of_direct_absorption_at_10_per_μm_eV": 2.51, "direct_absorption_at_589_nm_per_μm": 0.022, "efficiency_of_an_ideal_solar_cell_0.5_μm_thick_by_direct_absorption_percent": 14.5}, "ground_state": {"method": "r²SCAN", "program": "dft", "energy_above_hull_meV_per_atom": 12, "magnetic_order": "antiferromagnetic"}, "notes_on_the_results": {"notes": ["Every transition is moved up by 1.23 eV, which makes the least direct gap 1.93 eV, as in HSE06. That is also its band gap.", "The transition across r²SCAN's least direct gap is forbidden or nearly so: its Kane energy 2|p|²/m is under 0.01 eV. The first transition at that point whose mean Kane energy is 1 eV or more lies 1.86 eV higher.", "Direct absorption that is under 1 per μm, but can still matter in a thick piece, begins at the least direct gap of 1.93 eV.", "The polarisations' onsets lie close together: their spread, from where one reaches 1 per μm to where all do, is 0.07 eV.", "Up to 9 eV, the mean ε₂, smoothed by 0.1 eV, has peaks of 1.7 at 2.5 eV, 2.0 at 3.0 eV and 8.6 at 7.7 eV.", "Light of 589 nm lies above the direct gap, so the index there is the real part of a complex one, which we haven't tested and which can change fast with the wavelength. The mean index doesn't rise from 656 nm to 486, where it is 2.75 and 2.74, so it has no Abbe number.", "Sunlight (AM1.5G) offers 16.2 mA/cm² above the band gap of 1.93 eV, of which a film 500 nm thick on a mirror, with no reflection at its front, absorbs 9.7. With only the radiative loss of a perfect absorber with that gap, a film's efficiency would be 14.5%. That is as uncertain as the absorption near the edge.", "The shift exceeds the gap that it corrects, so the strength of the absorption near the edge is uncertain. Where that absorption is strong, the index is uncertain too, even at long wavelengths. In a magnet one shift for all transitions is crude, and those within an ion's own shell, which colour many such crystals, are missing. If p, d or f levels of Cm form a band edge, spin–orbit coupling mixes them, which can brighten a weak or forbidden transition, though not one that parity forbids. r²SCAN misplaces the f levels of Cm, so the transitions from or to them are unreliable.", "The remaining notes are on the crystal's structure and ground state.", "The ground state's band edges weren't searched for again with spin–orbit coupling, so its gap with that may be too wide.", "Without a U, the gap in r²SCAN of a compound with moments on an open d shell can be several times too narrow."]}, "run_times": {"this_property": ["HSE06 single point (36 atoms, 8 k-points, spin-polarised): 5.3 min on 32 vCPUs (Intel Xeon).", "r²SCAN single point with independent-particle optics, 2 runs (36 atoms, 75 k-points, spin-polarised): 82 s (1 k-point for the optics, 188 empty bands) and 1.9 h (290 empty bands, k·p interpolation between the k-points) on 16 vCPUs (Intel Xeon).", "Together these used 34 vCPU-hours."]}}